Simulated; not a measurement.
{"formula": "C5H6Cl2GaN", "space_group": "P-1", "property": "relaxed structure and formation energy", "method": {"name": "r²SCAN+rVV10", "program": "dft", "known_error": "On molecular and organic crystals with hydrogen in our tests, none with a Hubbard U, it put 14 formation energies 0.1 eV per atom below their measured enthalpies, and made volumes 5% too small, on average. Its competing phases and elements may have used any of our builds. Put on one zero, their energies agreed within 0.13 meV per atom in nine of ten, but about one magnetic run in fifty ended in another state."}, "notes": ["The hull is built from a list of measured and predicted phases of these elements, in the same method. Most of those were relaxed by a learned potential and then loosely by DFT, which in a few left the potential's cell as it was.", "The formation energy leaves out zero-point energy, which matters with so much hydrogen.", "The cohesive energy is relative to free atoms, and not to free molecules.", "An organic compound can lie far above the hull and still keep, since its bonds change only over high barriers.", "The groups are judged by their atoms' distances, and leave out bonds to metals.", "A label such as N1 counts that element's sites, in the structure's order.", "The formation energy is relative to N₂ molecules, H₂ molecules, α-Ga, graphite and Cl₂ molecules.", "Our list of phases has no other structure of this formula, so none was compared.", "In a crystal of molecules, the gap in r²SCAN+rVV10 was typically 35 to 45% narrower than by G₀W₀ in our tests."], "values": {"formation_energy_eV_per_atom": -0.299, "energy_above_hull_meV_per_atom": 180, "cohesive_energy_eV_per_atom": 4.5, "band_gap_eV": 4.05, "gap_is_direct": false, "least_direct_gap_eV": 4.09, "density_g_per_cm3": 1.94, "volume_Å3_per_atom": 12.61, "magnetic_order": "none", "covalent_groups_of_non_metals_per_formula_unit": {"C5H5N": 1}, "dimensions_of_bonding": 0, "is_polar": false, "nearest_neighbours_Å": {"H–C": 1.08, "N–C": 1.34, "H–Ga": 1.53, "Ga–Cl": 2.2}, "neighbours": {"N1 and N2": "2 C at 1.34 to 1.35 Å (120° apart) and 1 Ga at 1.99 to 2.00 Å", "H1, H2, H3, H4, H5, H7, H8, H9, H10 and H11": "1 C at 1.08 Å", "H6 and H12": "1 Ga at 1.53 Å", "Ga1 and Ga2": "1 H at 1.53 Å, 1 N at 1.99 to 2.00 Å and 2 Cl at 2.20 Å [GaHNCl₂ tetrahedron, angles 100 to 117°]", "C1, C2, C4 and C9": "1 H at 1.08 Å, 1 N at 1.34 to 1.35 Å and 1 C at 1.38 Å (N–C–C 121°)", "C3, C5, C6, C7, C8 and C10": "1 H at 1.08 Å and 2 C at 1.38 to 1.39 Å (C–C–C 119°)", "Cl1, Cl2, Cl3 and Cl4": "1 Ga at 2.20 Å"}, "shortest_distances_of_other_pairs_Å": {"Ga–Ga": 3.96}, "lowest_mixture_of_other_formulas": [{"formula": "Ga(NH3)Cl3", "space_group": "Pbca", "share_of_atoms": 0.356, "formation_energy_eV_per_atom": -1.016, "structure_is_by_analogy": true}, {"formula": "CH4", "space_group": "I-43m", "share_of_atoms": 0.333, "formation_energy_eV_per_atom": -0.258, "structure_is_from": "the Materials Project"}, {"formula": "C", "share_of_atoms": 0.267}, {"formula": "GaN", "space_group": "P6_3mc", "share_of_atoms": 0.044, "formation_energy_eV_per_atom": -0.713, "structure_is_from": "the Materials Project"}], "energy_above_that_mixture_meV_per_atom": 180}, "measured": ["Measured at 143 K: a = 7.944 Å, b = 8.516 Å, c = 13.489 Å, α = 86.54°, β = 74.62° and γ = 65.19° (Nogai et al., Dalton Transactions, 2003; COD 7013233). The relaxed volume is 5.1% smaller. In the measured cell, the relaxed fractional coordinates put every atom but H within 0.09 Å of its measured place, and every H within 0.28 Å. A measured place of H is often rough, above all where it was found with X-rays, which hardly see H and put it too near the atom that it is bonded to.", "Measured: volume 13.29 Å³/atom (143 K, diffraction)."], "structure": {"cell": {"a": 7.838, "b": 8.338, "c": 13.218, "alpha": 87.52, "beta": 74.85, "gamma": 65.47}, "sites": [["N", "2i", 0.1294, 0.081, 0.1313], ["N", "2i", 0.2349, 0.5396, 0.6608], ["H", "2i", -0.0047, 0.6804, 0.6042], ["H", "2i", 0.0369, 0.9361, 0.246], ["H", "2i", 0.1311, 0.6258, 1.0127], ["H", "2i", 0.1393, 0.8742, 0.5042], ["H", "2i", 0.2021, 0.2354, 0.0164], ["H", "2i", 0.2096, 0.2765, 0.8134], ["H", "2i", 0.3022, 0.9348, 0.7714], ["H", "2i", 0.3881, 0.7091, 0.9031], ["H", "2i", 0.3543, 0.4031, 0.3827], ["H", "2i", 0.4705, 0.8339, 0.5113], ["H", "2i", 0.4836, 0.4116, 0.7117], ["H", "2i", 0.475, 0.9436, 0.9123], ["Ga", "2i", 0.1138, 0.3803, 0.7296], ["Ga", "2i", 0.3971, 0.9684, 0.1496], ["C", "2i", 0.0074, 0.9669, 0.8102], ["C", "2i", 0.0857, 0.2011, 0.0601], ["C", "2i", 0.099, 0.722, 0.9547], ["C", "2i", 0.1389, 0.6668, 0.6043], ["C", "2i", 0.195, 0.8945, 0.8206], ["C", "2i", 0.2195, 0.7746, 0.5498], ["C", "2i", 0.2419, 0.7695, 0.8936], ["C", "2i", 0.4041, 0.7509, 0.5534], ["C", "2i", 0.4136, 0.5155, 0.6646], ["C", "2i", 0.5024, 0.6193, 0.6116], ["Cl", "2i", 0.1343, 0.226, 0.5923], ["Cl", "2i", 0.195, 0.4388, 0.2108], ["Cl", "2i", 0.35, 0.9801, 0.3212], ["Cl", "2i", 0.4817, 0.6928, 0.0962]], "relaxed_in": "r²SCAN+rVV10", "before_relaxation": {"source": "a measured one from the Crystallography Open Database", "space_group": "P-1", "cell": {"a": 7.944, "b": 8.516, "c": 13.489, "alpha": 86.54, "beta": 74.62, "gamma": 65.19}, "sites": [["N", "2i", 0.1253, 0.0823, 0.1322], ["N", "2i", 0.2323, 0.5394, 0.6584], ["H", "2i", 0.02, 0.675, 0.601], ["H", "2i", 0.021, 0.956, 0.234], ["H", "2i", 0.115, 0.648, 0.999], ["H", "2i", 0.157, 0.853, 0.512], ["H", "2i", 0.182, 0.228, 0.027], ["H", "2i", 0.198, 0.292, 0.8089], ["H", "2i", 0.285, 0.926, 0.782], ["H", "2i", 0.36, 0.715, 0.909], ["H", "2i", 0.372, 0.41, 0.387], ["H", "2i", 0.454, 0.819, 0.524], ["H", "2i", 0.46, 0.425, 0.702], ["H", "2i", 0.488, 0.951, 0.906], ["Ga", "2i", 0.1115, 0.3829, 0.7262], ["Ga", "2i", 0.3904, 0.9685, 0.1521], ["C", "2i", 0.0126, 0.9621, 0.8114], ["C", "2i", 0.0845, 0.2011, 0.0611], ["C", "2i", 0.0966, 0.7221, 0.9546], ["C", "2i", 0.1404, 0.668, 0.6026], ["C", "2i", 0.196, 0.8896, 0.8236], ["C", "2i", 0.2212, 0.7734, 0.5514], ["C", "2i", 0.2387, 0.7673, 0.8963], ["C", "2i", 0.4022, 0.7488, 0.5561], ["C", "2i", 0.4086, 0.5149, 0.6631], ["C", "2i", 0.4973, 0.6169, 0.6132], ["Cl", "2i", 0.1301, 0.2335, 0.594], ["Cl", "2i", 0.1903, 0.4392, 0.2131], ["Cl", "2i", 0.3416, 0.9778, 0.3196], ["Cl", "2i", 0.476, 0.7001, 0.1003]]}}, "notes_on_the_results": {"notes": ["DFT reaches this structure both by itself and after a learned potential has taken the relaxation's first steps. No distortion of lower symmetry was looked for, except any that an order of spins or orbitals brings, so the crystal may be unstable against one.", "Its volume ends 5% smaller than in the measured structure from which it began. The calculation leaves out thermal and zero-point expansion.", "The strongest bonds, judged by their lengths, form separate GaC₅NH₆Cl₂ groups, and the shortest contact between those is H–H at 2.34 Å. Between atoms other than H it is C–C at 3.32 Å.", "The relaxed crystal is itself among the listed phases, and the Materials Project or the COD lists a sample in its space group.", "No moments survive from a start with parallel spins.", "The band gap is indirect, from a point near k = (0.23, −0.34, 0.49) to the zone-boundary point k = (0.5, 0, 0). The least direct gap lies at a point near k = (0.27, −0.22, 0.52). Here k is in the reciprocal axes of the conventional cell."]}, "run_times": {"relaxation_and_ground_state": ["The learned potential PET-MAD, first guess at the structure, which DFT may not use (60 atoms): 34 s on 4 vCPUs (AMD EPYC).", "r²SCAN+rVV10 single point, 2 runs (60 atoms, spin-polarised): 15 s (12 k-points) and 19 s (18 k-points) on 16 vCPUs (AMD EPYC).", "r²SCAN+rVV10 relaxation, 4 runs (60 atoms): from 15 s (12 k-points, 5 steps) to 61 s (12 k-points, 11 steps) on 16 vCPUs, summing to 2.2 min.", "r²SCAN+rVV10 single point with band energies, 3 runs (60 atoms, 18 k-points): from 15 s (bands at 30 k-points) to 34 s (bands at 70 k-points) on 16 vCPUs (AMD EPYC), summing to 77 s.", "Together these used 67 vCPU-minutes."]}}